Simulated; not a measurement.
{"property": "capture of carriers at a defect's level", "host": "monoclinic HfO₂", "formula": "HfO2", "space_group": "P2_1/c", "defect": "B on a site of Hf", "symbol": "B_Hf", "level": "(0/-1)", "series": ["Capture at the levels of B_Hf in monoclinic HfO₂", "Capture at the (0/-1) level of B_Hf in monoclinic HfO₂, alone and with a neighbouring defect", "Capture at the (0/-1) level of defects on a site of Hf in monoclinic HfO₂", "Capture at the (0/-1) level of B on a cation's site, in several hosts"], "method": "Every value is calculated by DFT, and not measured, in our plane-wave PAW DFT code. Each is under its method's name: the screened hybrid HSE06; DD-r²SCAN, which is r²SCAN with a share of 1/ε∞ = 0.22 of unscreened exact exchange; the middle-range hybrid HISS; or plain r²SCAN, whose gap is too narrow. The cell has 144 sites, on r²SCAN's lattice, with one mean-value k-point and smooth cutoffs centred on 510 eV (HSE06 and HISS) and 540 eV (DD-r²SCAN and r²SCAN). Each charge's start came from a search of many sites, shapes and spins in r²SCAN and HSE06. HSE06 relaxed those starts. To find two states that a downhill path joins, one charge's structure is then given the other charge and relaxed. Each method relaxed both states at those spins, and followed each along the line through the minima, with closed shells kept unpolarised. Lower electronic states were searched for at both minima's structures, and not at the other points. The points take a looser SCF tolerance than the default, which moved a test's energy by under 0.2 meV. Where the carrier leaves its orbital on the defect, the difference of the two curves is extended as a straight line. Levels have Kumagai and Oba's correction (Phys. Rev. B 89, 195205), and count from that method's own band edges. The ions beyond the cell are added, as a second vibration that a point charge displaces, to the relaxation energies, Huang–Rhys factors, light, barriers and cross-sections. Cross-sections follow Alkauskas, Yan and Van de Walle (Phys. Rev. B 90, 075202), on each method's anharmonic curves. All take HSE06's electron–phonon coupling with the bands within 26 meV of the edge, uncorrected for the cell's charge, and a point charge's Sommerfeld factor at HSE06's harmonic mean mass. That analysis is by our own code. There is no spin–orbit coupling, dispersion term, vibrational entropy or narrowing of the gap by vibrations.", "lab_check": {"result": "This kind missed most of the marks that were set before it was compared with measurements. Only its levels passed. The figures are HSE06's, mostly for Si, Ge and GaN, and no gate oxide or silicon nitride was checked.", "levels": "Passed in HSE06 and DD-r²SCAN, and missed in the other two. 55 of 57 were found, and missed by 0.13 eV on average (10% of the gap), and by up to 0.67. DD-r²SCAN's missed by 0.13, HISS's by 0.18 and r²SCAN's by 0.28. Differences within a host missed by 0.14 eV, which is 90% of their mean size, though those over 0.2 eV had the right sign in 93% of pairs. The only three in oxides (Ga₂O₃ and ZnO) were all about 0.4 eV too shallow (34 to 71% of their depth). HSE06's gaps of GaN and AlN are 8% too narrow, and the other hybrids' 5 to 16% too wide. Oxides' gaps may be further off.", "relaxation_energies": "Missed. 20 were too large by 0.17 eV on average (53% of the measured mean), as an offset and not a factor, and the other hybrids' were larger still. In GaN about 0.07 eV of that comes from how the measured ones are defined. Changes within a host were good to 28%, and those over 0.1 eV had the right sign in 96% of pairs. Ten phonon energies were 37% too low, largely as they leave out the ions beyond the cell.", "light": "Missed. All 16 energies were too low, by 0.45 eV on average (17%; DD-r²SCAN's missed by 12% and HISS's by 11%) and by up to 1.3 in ZnO, though changes over 0.2 eV within a host all had the right sign. Ten widths in GaN were within 11% on average, but their order was unreliable.", "cross_sections": "Missed badly. 30 of 44 got a value. The 16 that release under three times their relaxation energy were off by a median factor of 10, and by up to 10⁵. The other 14 were off by a median factor of about 6,000, and by up to 10¹⁰ or more, nearly all too low, as were all 7 at attractive centres.", "barriers": "Missed. The cross-sections' own had a value for only 11, which missed by 0.02 eV on average, or as much as their size. Of the 16 classical barriers on the curves, 8 were under 0.1 eV, and the rest were 0.12 to 2.3 eV. So a high barrier or a small cross-section here doesn't show that the real capture is slow."}, "known_error": "A random sample, of 69 levels of 25 defects, was repeated in HSE06 in a cell about twice as large, at one k-point. In gaps over 2 eV the levels moved by 0.3% of the gap on average, the relaxation energies by 1.5% of their mean and the barriers by 5% of theirs. In narrower gaps those were 1.3%, 7% and 27%, the last mostly in a few cases. Cross-sections typically moved under twofold, but at worst by over 10⁵ (in Ge). By the later, fuller set of those repeats, about one in nine distances between the minima, and one in seven Huang–Rhys factors, moved by 10% or more. Searching 26 crossings in all coordinates changed their barriers by about 20% of their mean, and lowered 5 by over 0.1 eV. In a small cell, VASP's HSE06 repeated 172 sums of the two relaxation energies to 0.3% of their mean in the wider gaps, and to 0.5% in the narrower. In one more it ended in another electronic state, and was 55% higher. A barrier that rests on an extended curve is rough. Searching 47 defects again, with three times the random moves, found a state that was over 0.1 eV lower at 5 of their 154 stable charges (3%), all in oxides.", "definitions": "Q is the mass-weighted distance along the straight line from the higher charge's minimum (x = 0) to the lower's (x = 1). A charge's relaxation energy is its energy at the other's structure above its own minimum. Its phonon energy is from the cell's curvature along Q about that minimum, and its Huang–Rhys factor counts the phonons in its relaxation. A barrier on the curves is the least classical energy at which the two states meet, with the carrier at its band's edge. Tunnelling or a crossing off the line can make a real activation energy far lower, and a repulsive centre's field adds to it. Marcus's is (released − λ)²/4λ, for the mean relaxation energy λ, where the two are within twofold. A capture is inverted if it releases more than the final charge's relaxation energy. Light's energies are vertical ones, between the level and that band's edge. They're given where they lie in the gap and both charges keep the carrier on the defect, and don't show that it glows. A width is at half height, for a Gaussian. It takes one vibration along the line for all those in the cell, and so is narrower than they would give wherever soft and stiff ones both take part. A cross-section is for direct capture by many phonons alone, into one final structure, and is the coefficient over √(3kT/m), with the density-of-states mass. It leaves out capture through excited or hydrogen-like states, other vibrations, Auger capture and light, so a real one can be far larger. The carrier is taken to be in its band, though many oxides trap holes by themselves. A host's atom between the sites, with an empty site beside it, has sometimes just swung aside by about 1 Å, with its bonds whole. A small v is a vacancy.", "notes_with_values_in_HSE06_unless_they_name_another_method": ["In this host HSE06 traps a hole with no defect, about 0.11 eV from its band's edge. So a defect binds one only by as much as its level is deeper than that.", "Some of these results are doubtful; see the notes after them."], "band_gap_eV": {"HSE06": 5.72, "DD-r²SCAN": 6.58, "HISS": 6.58, "r²SCAN": 4.59}, "level_above_valence_band_eV": {"HSE06": 0.87, "DD-r²SCAN": 1.33, "HISS": 1.36, "r²SCAN": 0.21}, "distance_between_the_minima_u½Å": {"HSE06": 3.2, "DD-r²SCAN": 3.21, "HISS": 3.25, "r²SCAN": 2.88}, "longest_move_of_an_atom_Å": {"HSE06": 0.19, "DD-r²SCAN": 0.2, "HISS": 0.21, "r²SCAN": 0.15}, "part_of_each_relaxation_energy_from_ions_beyond_the_cell_eV": 0.28, "states": [{"charge": 0, "net_spin_μB": 1, "structure_in_HSE06": "One B lies between the sites, with 3 O at 1.36 to 1.39 Å and 1 Hf at 2.54 Å. A 7-fold site of Hf is empty, 1.28 Å from the B.", "relaxation_is_a_rough_one_from_an_extended_curve_in": "HSE06, DD-r²SCAN and r²SCAN", "relaxation_energy_eV": {"HSE06": 1.14, "DD-r²SCAN": 1.26, "HISS": 1.36, "r²SCAN": 0.75}, "phonon_energy_meV": {"HSE06": 28, "DD-r²SCAN": 29, "HISS": 30, "r²SCAN": 25}, "Huang_Rhys_factor": {"HSE06": 34.0, "DD-r²SCAN": 37.0, "HISS": 40.0, "r²SCAN": 22.0}}, {"charge": -1, "net_spin_μB": 0, "structure_in_HSE06": "One B lies between the sites, with 3 O at 1.36 to 1.39 Å and 1 Hf at 2.54 Å. A 7-fold site of Hf is empty, 1.28 Å from the B.", "relaxation_energy_eV": {"HSE06": 1.51, "DD-r²SCAN": 1.52, "HISS": 1.57, "r²SCAN": 1.24}, "phonon_energy_meV": {"HSE06": 32, "DD-r²SCAN": 33, "HISS": 33, "r²SCAN": 31}, "Huang_Rhys_factor": {"HSE06": 41.0, "DD-r²SCAN": 41.0, "HISS": 42.0, "r²SCAN": 34.0}}], "electron_capture": {"reaction": "B_Hf(0) + e⁻ → B_Hf(-1)", "centre": "neutral", "energy_released_eV": {"HSE06": 4.85, "DD-r²SCAN": 5.25, "HISS": 5.22, "r²SCAN": 4.38}, "Marcus's_barrier_eV": {"HSE06": 2.34, "DD-r²SCAN": "over 2.5", "HISS": 2.4, "r²SCAN": "over 2.5"}, "emitted_light_eV": {"HSE06": 3.34, "DD-r²SCAN": 3.74, "HISS": 3.65, "r²SCAN": 3.14}, "its_width_at_0_K_eV": {"HSE06": 0.61, "DD-r²SCAN": 0.6, "HISS": 0.6, "r²SCAN": 0.58}, "doubts_on_the_cross_section": "In HSE06 the capture releases over three times its relaxation energy, where one vibration gives far too little, and other routes usually take over. The coupling along the line is very weak, as it is where symmetry forbids it, so other vibrations, or a band just past the edge, may carry the capture.", "direct_multiphonon_cross_section_at_300_K_cm²": {"HSE06": "under 1e-24", "DD-r²SCAN": "under 1e-24", "HISS": "under 1e-24", "r²SCAN": "under 1e-24"}, "in_HSE06": {"coupling_eV_per_u½Å": 0.0024, "coupling_taken_at": "B_Hf(0)", "Sommerfeld_factor_at_300_K": 1.0}}, "hole_capture": {"reaction": "B_Hf(-1) + h⁺ → B_Hf(0)", "centre": "attractive", "energy_released_eV": {"HSE06": 0.87, "DD-r²SCAN": 1.33, "HISS": 1.36, "r²SCAN": 0.21}, "barrier_rests_on_an_extended_curve_in": "HSE06, DD-r²SCAN and r²SCAN", "barrier_on_the_curves_eV": {"HSE06": 0.02, "DD-r²SCAN": 0.0, "HISS": 0.0}, "Marcus's_barrier_eV": {"HSE06": 0.04, "DD-r²SCAN": 0.0, "HISS": 0.0, "r²SCAN": 0.16}, "absorbed_light_that_frees_the_carrier_eV": {"HSE06": 2.38, "DD-r²SCAN": 2.84, "HISS": 2.93, "r²SCAN": 1.44}, "doubts_on_the_cross_section": "A value over 1.4e-14 cm² passes what s-wave scattering allows at 300 K, so it only shows that the capture is very fast.", "direct_multiphonon_cross_section_at_300_K_cm²": {"HSE06": 1.2e-13, "DD-r²SCAN": 2.5e-13, "HISS": 2.6e-13, "r²SCAN": 3.8e-15}, "its_range_among_the_hybrids_in_decades": 0.3, "in_HSE06": {"coupling_eV_per_u½Å": 0.021, "coupling_taken_at": "B_Hf(0)", "Sommerfeld_factor_at_300_K": 15.0, "coefficient_at_300_K_cm³_per_s": 8.2e-07, "cross_section_cm²": {"150 K": 2.5e-13, "450 K": 8.1e-14}, "its_activation_energy_near_300_K_eV": -0.03}}, "agreement_between_methods": {"the_level_lies": {"in the gap's lower half": "HSE06, DD-r²SCAN, HISS and r²SCAN"}, "the_lower_barrier_on_the_curves_is": {"the hole's": "HSE06, DD-r²SCAN, HISS and r²SCAN"}, "the_electron's_capture_is": {"inverted": "HSE06, DD-r²SCAN, HISS and r²SCAN"}, "the_hole's_capture_is": {"not inverted": "HSE06, HISS and r²SCAN", "inverted": "DD-r²SCAN"}, "range_of_λ_among_the_hybrids_as_percent_of_its_mean": 10}, "atoms_in_HSE06": {"orbital_that_takes_the_carrier": "By Löwdin's projections at x = 0.5 and one k-point, which can make like atoms differ, it has 54% on O4 (mostly p) and 26% on O9 (mostly p), and 6% on the half of the atoms that is furthest from the defect.", "bonds_and_near_distances_that_change_most_Å_from_0_to_-1": ["O4–O9 2.20 → 2.46", "Hf4–O4 2.232 → 2.076", "O9–Hf5 2.136 → 2.008", "Hf3–O10 2.188 → 2.280", "Hf2–O11 2.125 → 2.197", "Hf4–O12 2.033 → 2.102", "Hf3–O4 2.179 → 2.113"], "columns": "atom | place at x = 0, in Å from the defect's middle | move to x = 1, in Å | moments at x = 0 and 1, in μB | Bader charges likewise", "nearest_atoms": ["B1 | 0.59 -0.21 0.15 | 0.00 0.01 0.00 | 0.00 0.00 | 2.41 2.41", "O1 | 0.64 -1.18 -0.81 | 0.00 0.01 0.00 | 0.00 0.00 | -1.55 -1.55", "O2 | 1.17 1.03 0.05 | 0.03 0.00 0.00 | 0.00 0.00 | -1.53 -1.52", "O3 | 0.28 -0.54 1.46 | 0.00 0.01 0.00 | 0.00 0.00 | -1.52 -1.52", "O4 | -1.44 1.78 -1.68 | 0.12 0.01 -0.01 | 0.62 0.00 | -0.94 -1.35", "O5 | -2.30 -1.01 0.98 | 0.00 -0.01 0.00 | 0.00 0.00 | -1.36 -1.37", "O6 | -1.81 1.89 1.12 | 0.00 -0.01 -0.01 | 0.01 0.00 | -1.34 -1.35", "O7 | -1.79 -0.95 -1.92 | -0.02 0.00 0.01 | 0.01 0.00 | -1.36 -1.36", "Hf1 | 1.94 0.67 2.10 | 0.01 0.00 0.00 | 0.00 0.00 | 2.74 2.73", "Hf2 | -2.83 2.81 -0.47 | 0.07 -0.06 -0.11 | 0.00 0.00 | 2.77 2.77", "Hf3 | -2.36 0.54 -3.22 | 0.01 0.10 0.08 | 0.00 0.00 | 2.77 2.77", "Hf4 | -0.17 3.25 -2.78 | -0.02 -0.06 0.04 | 0.01 0.00 | 2.77 2.77", "O9 | -3.46 2.13 -2.45 | -0.18 -0.06 0.02 | 0.29 0.00 | -1.20 -1.36", "O10 | -1.26 -0.90 -4.44 | 0.00 0.01 0.01 | 0.00 0.00 | -1.40 -1.40", "O11 | -2.17 4.36 0.82 | 0.01 -0.02 -0.02 | 0.00 0.00 | -1.40 -1.40", "O12 | 1.02 4.75 -3.46 | -0.01 0.00 0.01 | 0.00 0.00 | -1.36 -1.37", "Hf5 | -5.26 3.25 -2.74 | 0.00 -0.02 0.01 | 0.02 0.00 | 2.77 2.76"]}, "curves_in_HSE06": {"columns": "x | Q in u½Å | the cell's energy in eV above its own minimum, of B_Hf(0) | of B_Hf(-1). Brackets mark a point that the curve leaves out, as one charge's electrons are changing their state there or before it, and a dash one that wasn't obtained.", "points": ["-1.58 | -5.06 | 2.604 | (7.811)", "-1.17 | -3.75 | 1.406 | 5.625", "-0.78 | -2.48 | 0.608 | 3.803", "-0.39 | -1.24 | 0.149 | 2.341", "0.00 | 0.00 | 0.000 | 1.227", "0.25 | 0.80 | 0.058 | 0.696", "0.50 | 1.60 | 0.227 | 0.312", "0.75 | 2.40 | 0.487 | 0.079", "1.00 | 3.20 | (0.712) | 0.000", "1.33 | 4.26 | (0.866) | 0.145", "1.68 | 5.36 | (1.317) | 0.607", "2.02 | 6.46 | (2.100) | 1.409", "2.38 | 7.60 | (3.278) | 2.610"]}, "host_crystal": {"primitive_cell_Å": ["5.1136 0.0000 -0.0068", "0.0000 5.1816 0.0000", "-0.8647 0.0000 5.2237"], "supercell_matrix": [[-1, 2, -1], [1, 2, 1], [2, -1, -1]], "nearest_image_Å": 12.4, "means_over_directions_in_r²SCAN": {"optical_permittivity": 4.55, "static_permittivity": 17.6, "mean_longitudinal_optical_phonon_meV": 83}, "masses_of_one_band_and_valley_in_HSE06": {"electron": {"density_of_states": 1.6, "harmonic_mean": 1.3}, "hole": {"density_of_states": 3.1, "harmonic_mean": 2.7}}}, "notes_on_the_results": {"notes_with_values_in_HSE06_unless_they_name_another_method": ["In B_Hf(0), B has left its site.", "In B_Hf(-1), B has left its site."]}, "run_times": ["HSE06 relaxation and search for lower electronic states in our DFT code, 3 runs (144 atoms): 30 to 37 s each on one H200.", "HSE06 in our DFT code: both charges' relaxations, the points of both curves, and the searches for lower electronic states (144 atoms): 261 s on one H200.", "HSE06 relaxation of the perfect supercell, and band edges in the primitive cell, in our DFT code (144 atoms): 19 s on one H200.", "HSE06 electron–phonon couplings with the band edges in our DFT code (144 atoms): 110 s on one H200.", "DD-r²SCAN in our DFT code: both charges' relaxations, the points of both curves, and the searches for lower electronic states (144 atoms): 326 s on one H200.", "DD-r²SCAN relaxation of the perfect supercell, and band edges in the primitive cell, in our DFT code (144 atoms): 17 s on one H200.", "HISS in our DFT code: both charges' relaxations, the points of both curves, and the searches for lower electronic states (144 atoms): 288 s on one H200.", "HISS relaxation of the perfect supercell, and band edges in the primitive cell, in our DFT code (144 atoms): 49 s on one H200.", "r²SCAN in our DFT code: both charges' relaxations, the points of both curves, and the searches for lower electronic states (144 atoms): 1,100 s on 32 vCPUs (AMD EPYC).", "r²SCAN relaxation of the perfect supercell, and band edges in the primitive cell, in our DFT code (144 atoms): 20 s on 32 vCPUs (AMD EPYC)."]}